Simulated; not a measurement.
{"formula": "AgInS2", "space_group": "Pna2_1", "property": "point defect", "of": {"defect": "interstitial H"}, "method": {"name": "r²SCAN supercell at one k-point, searched from several starting structures in PBEsol, corrected for its size, and set against HSE06's band edges", "program": "VASP 6.6.1, with our DFT code for the band edges and the permittivity, and pydefect 0.10.1 for the correction", "known_error": "Hydrogen's levels were 0.07 eV from measured ones on average in eight semiconductors; formation energies were 0.5 eV off for Schottky and Frenkel pairs, nearly all in halides, and a like calculation of neutral oxygen vacancies was 0.8 eV off."}, "notes": ["Charges from +1 to −1 were calculated, in a supercell of 48 atoms whose images lie 9.8 Å apart. There, at one mean-value k-point, away from Γ, VASP relaxed 13 defect structures with PBEsol, and then, with r²SCAN, the best at each charge that the defect held. A relaxation stops, often at its first step in the second functional, once it is predicted to gain under 4 meV more in the first or 8 meV in the second, and that gain is counted. One that runs out of steps may have up to 50 meV left. The size correction (after Kumagai and Oba) uses a static permittivity of 9.1 to 9.7 by axis.", "H₂ is taken as no richer than at 1000 K and 1 bar, and all else is at 0 K. Steam and hydrogen's other gaseous compounds are counted only as solids at 0 K, so in a crystal that hydrogen reduces easily the true formation energy is higher.", "Only its likeliest places were calculated, so a lower one may have been missed. Only the nearest neighbours are listed, so longer bonds may be left out.", "The remaining notes are on the crystal's structure and ground state.", "r²SCAN puts Cu's and Ag's filled d levels too high, so such a compound's gap is typically 0.6 to 1.1 eV too narrow, and can close."], "caution": "Some of these results are doubtful; see the notes after them.", "structure": {"cell": {"a": 7.049, "b": 8.297, "c": 6.744}, "sites": [["Ag", "4a", 0.0883, 0.124, 0], ["In", "4a", 0.0771, 0.6258, -0.0046], ["S", "4a", 0.0719, 0.6217, 0.3637], ["S", "4a", 0.0892, 0.1285, 0.3786]], "relaxed_in": "r²SCAN", "starting_structure": "a measured one from the Crystallography Open Database"}, "values": {"host_band_gap_eV": 1.6, "stable_charges": [1, 0], "transition_levels": [{"charges": "+1/0", "above_valence_band_eV": 1.58, "below_conduction_band_eV": 0.02, "kind": "shallow donor"}], "formation_energy_with_fermi_level_at_valence_band_top_eV": {"+1": 0.18, "0": 1.76, "-1": 3.45}, "formation_energy_with_fermi_level_in_mid_gap_eV": 0.98, "growth_for_these_energies": {"favours_the_defect": "most", "chemical_potentials_from_elements_at_0_K_eV": {"H": -0.71}, "in_equilibrium_with": ["H₂ gas at 1000 K and 1 bar"]}}, "ground_state": {"method": "r²SCAN", "program": "our DFT code", "energy_above_hull_meV_per_atom": 0, "magnetic_order": "none"}, "notes_on_the_results": {"notes": ["Aligned by the mean electrostatic potential, HSE06's valence-band top lies 0.47 eV below r²SCAN's, and its conduction-band bottom 0.18 eV above r²SCAN's, whose gap is 0.96 eV with the supercell's settings. Unless it is said below, a deep level stays put while those edges move, so its depth changes by that edge's shift.", "The level (+1/0) is shallow: no deeper state of its electron was found by a search that began in PBEsol, and a hydrogen-like model with a calculated band mass of 0.16 free-electron masses binds it by roughly 0.024 eV. No negative state was found to be stable in the gap (though the crossing (+1/−1) lies only 0.03 eV inside the conduction band).", "At a charge of +1, it has 1 S at 1.35 Å, and one Ag atom has moved 0.8 Å away from it.", "At a charge of −1 it or the atoms near it can rearrange, but the best such structure that was found misses being stable by 0.08 eV where it comes nearest: it has 2 In at 1.95 to 2.02 Å.", "Another form of this crystal is 1 meV per atom lower, so this one may be unstable to a distortion that this supercell can't hold."]}, "run_times": {"this_property": ["Our DFT code, r²SCAN single point (16 atoms, 36 k-points): 14 s on 4 vCPUs (AMD EPYC).", "Our DFT code, HSE06 single point (16 atoms, 54 k-points): 3.7 min on 16 vCPUs (AMD EPYC).", "Our DFT code, r²SCAN single point with band energies (16 atoms, 54 k-points, bands at 4 k-points): 22 s on 4 vCPUs (AMD EPYC).", "Our DFT code, r²SCAN DFPT Γ-point phonons, permittivity and Born charges with their ground state (16 atoms, 72 k-points, 294-point k-mesh for the density and further k-points of its own for the field's response): 3.9 min on 16 vCPUs (AMD EPYC).", "pydefect, finite-size charge corrections, 14 runs: 2 to 3 s each on 4 vCPUs (AMD EPYC), summing to 30 s.", "Its runs, timed or not, include those on the perfect crystal, and any on an element, but not those behind its hull of competing phases."]}}